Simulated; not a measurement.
{"formula": "BaRhTeO6", "space_group": "P312", "property": "a calculation that gave no result", "of": {"calculation": "the phonons' Boltzmann equation", "settings": {"functional": "r2SCAN", "temperature": 300, "grain": 100}}, "method": {"name": "the phonons' Boltzmann equation, for the crystal as relaxed in r²SCAN", "program": "dft"}, "notes": ["The remaining notes are on the crystal's structure and ground state.", "The magnetic orders were compared without spin–orbit coupling, which is strong on Rh, and can change which is lowest.", "r²SCAN can choose the wrong magnetic order, or give one to a crystal that really has none."], "caution": "Some of these results are doubtful; see the notes after them.", "structure": {"cell": {"a": 5.238, "c": 5.807}, "sites": [["Ba", "1a", 0, 0, 0], ["Rh", "1d", "1/3", "2/3", 0.5], ["Te", "1f", "2/3", "1/3", 0.5], ["O", "6l", 0.3844, 0.0073, 0.6891]], "relaxed_in": "r²SCAN", "starting_structure": "a calculated one from the Alexandria database"}, "ground_state": {"method": "r²SCAN", "program": "dft", "energy_above_hull_meV_per_atom": 7, "magnetic_order": "antiferromagnetic", "kind_of_order_is_decided_in_this_method": false}, "notes_on_the_results": {"notes": ["The conductivity isn't settled, since the fitted force constants miss the cubic forces by 35.2%, where the limit is 25%. That is a failure of the fit, which in a magnet or a metal can come of the electrons changing their state as the atoms move.", "The remaining notes are on the crystal's structure and ground state.", "The magnetic order is undecided, since the lowest states are too close to rank with confidence.", "The gap depends on the order: in r²SCAN and on the same k-points, another state, with a net moment of 1.0 μB per formula unit, has a gap that is 0.19 eV narrower.", "In its magnetic order, a distortion strains the crystal by up to 0.8% and shifts atoms by up to 0.07 Å, which is averaged out in the structure that is given.", "Without a U, the gap in r²SCAN of a compound with moments on an open d shell can be several times too narrow."]}, "run_times": {"this_calculation": ["Drawing of randomly displaced supercells: 4 s on 4 vCPUs (Intel Xeon).", "r²SCAN single point, 44 runs (spin-polarised): from 69 s (108 atoms, 4 k-points) to 11 min (180 atoms, 6 k-points) on 16 vCPUs (AMD EPYC), summing to 2.2 h.", "PBEsol+U single point, 2 runs (36 atoms, 18 k-points, spin-polarised): 36 to 47 s each on 4 vCPUs (AMD EPYC).", "PBEsol+U single point, 2 runs (36 atoms, spin-polarised): 60 s (75 k-points) and 64 s (96 k-points) on 16 vCPUs (AMD EPYC).", "PBEsol+U search for the lowest filling of the orbitals (36 atoms, 9 k-points, spin-polarised, light settings): 3.5 min on 4 vCPUs (AMD EPYC).", "PBEsol+U relaxation (36 atoms, 45 k-points, spin-polarised, 8 steps): 58 s on 16 vCPUs (AMD EPYC).", "PBEsol+U single point with band energies, 2 runs (36 atoms, 75 k-points, spin-polarised): 77 s (bands at 35 k-points) and 2.2 min (bands at 108 k-points) on 16 vCPUs (AMD EPYC).", "PBEsol+U DFPT permittivity and Born charges with their ground state (36 atoms, 48 k-points, further k-points of its own for the field's response, spin-polarised): 2.7 min on 16 vCPUs (AMD EPYC).", "phono3py, harmonic phonons, after a fit of force constants to given forces (9 atoms, 1,089 q-points): 55 s on 16 vCPUs (AMD EPYC).", "Together these used 39 vCPU-hours."]}}